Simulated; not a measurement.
{"material": "amorphous SiO₂/largely crystalline HfO₂ with an oxide layer of 75% Ac and 25% Ce", "family": "dipole layers between amorphous silica and largely crystalline hafnia", "design": {"dopant": "Ac", "codopant": "Ce", "share": 25}, "added_cations_1e14_per_cm2": {"Ac": 5.44, "Ce": 1.81}, "method": "Learned potentials made this structure. NEP89 quenched the two films, and PET-MAD relaxed them, and then, with every mass set to 25 u, melted the middle of the stack at 5000 K, held it at 3200 K for 4.5 ps, cooled it to 1400 K in 9 ps and then to 100 K, and relaxed it. r²SCAN at 500 eV (PAW, Γ point, dipole correction) then relaxed it for up to 12 steps, towards 0.12 eV/Å. Atoms tagged 0 stayed where the potentials put them, and those tagged 2 moved as one body. The undoped stacks' and crystalline oxides' values were calculated beforehand in the DFT code, with the same PAW files. A threshold shift is the vacuum step of a blank, which is the same stack with a layer of HfO₂, less this stack's.", "check_against_measurements": "This method missed its check: for six elements, differences between mean shifts were 0.32 V off, where 0.25 was allowed and predicting no change gives 0.44. That supports a large change's direction, and not its size. The other quantities are unchecked. No measured shift was compared for Ac. No measured shift was compared for Ce.", "limits": "There is no silicon channel, gate metal or fixed charge, and the layer was put at the interface by hand. The potentials have no explicit long-range electrostatics. PET-MAD's energies favour large dipoles more than r²SCAN's do, so it probably exaggerates differences between layers. The slab's free faces can set its gap. The melt's height is fixed by an assumed volume for each oxide, which the added thickness mostly repeats.", "note": "This is one small glass. Its step scatters from glass to glass by 0.6 to 1.2 V, depending on the layer, so only the mean of many is a prediction. A state's shares are as the DFT code divides it among the atoms, and another division would give other shares.", "zero_of_the_shifts": "The blank only adds HfO₂ to HfO₂, which should shift nothing, yet its vacuum step lies 0.26 ± 0.05 V from that of the stack with no layer, for an unknown cause. So the zero of these shifts is unsure by about that much, and those from the blank were mostly more negative than the measured ones.", "threshold_shift_of_all_cells_V": {"mean": -0.518, "standard_error": 0.067, "cells": 126, "mean_from_the_stack_with_no_layer": -0.249}, "r2SCAN": {"vacuum_step_hafnia_less_silica_eV": 0.333, "slab_gap_eV": 1.845, "highest_filled_state_shares": {"Si": 0.0, "O": 0.94, "Hf": 0.05, "Ac": 0.01, "Ce": 0.0}, "lowest_empty_state_shares": {"Si": 0.0, "O": 0.04, "Hf": 0.0, "Ac": 0.0, "Ce": 0.95}, "threshold_shift_V": -1.574, "largest_force_left_eV_per_angstrom": 0.091, "dopants": {"Ac": {"effective_coordination_number": 5.76, "oxygen_bond_angstrom": 2.539, "share_of_its_oxygens_on_Si": 0.37, "share_of_its_oxygens_on_Hf": 0.67}, "Ce": {"effective_coordination_number": 4.71, "oxygen_bond_angstrom": 2.214, "share_of_its_oxygens_on_Si": 0.33, "share_of_its_oxygens_on_Hf": 0.67}}, "Si_O_Si_bridges": 41, "oxygens_on_one_Si": 14, "O_O_bonds": 0}, "structure_from_the_learned_potentials": {"cell_angstrom": [10.5, 10.5, 30.0], "elements": "Si Si O O O O Si Si O Si Si Si O O Si O O O O O Si Si Si O Si Si O O Si Si O Si O O O O O Si Si O O O O O O O O O O O Si O Si O O O Si O O O Si O O O O O O O O Si Si O O O O O Hf Hf Hf O O O Hf O O O O O Hf O Hf O Hf O O O O Hf O O Hf O Hf Hf Hf O O Hf Hf O Hf O O O O O Hf O O O O O Hf Hf Hf O Hf O Hf O O O O O O Hf O O O O O Hf O Hf O Ac O O O Ac Ac O Ac O O Ac O O O Ce O Ac O O Ce", "tags": "111011101000100000101010100111110001000011100110010010100101111001100101112111111212122221212121122212221112112222121112212121122211112222221121111111111111111111111", "positions_angstrom": [[4.111, 2.717, 13.662], [8.147, 1.084, 9.35], [1.806, 5.718, 9.71], [2.651, 1.291, 7.35], [2.666, 2.682, 14.384], [0.038, 9.794, 12.33], [4.077, 10.406, 12.656], [8.625, 1.405, 6.241], [8.65, 1.156, 17.529], [2.862, 2.906, 7.281], [1.826, 6.92, 8.634], [10.411, 3.842, 6.191], [5.845, 6.519, 12.155], [6.499, 3.457, 7.514], [7.624, 4.631, 7.558], [4.256, 3.054, 6.359], [7.015, 5.874, 6.734], [8.949, 10.359, 5.818], [8.5, 7.209, 12.55], [7.37, 8.236, 5.692], [0.16, 0.47, 11.23], [3.783, 0.12, 7.388], [2.803, 4.46, 10.049], [3.461, 9.398, 6.357], [7.374, 6.597, 11.544], [7.291, 8.768, 8.899], [8.755, 1.414, 7.884], [2.781, 6.909, 16.536], [0.5, 3.506, 11.73], [8.26, 3.97, 10.344], [0.334, 1.875, 12.122], [4.452, 5.62, 12.293], [2.096, 7.242, 5.488], [6.136, 8.044, 8.009], [7.091, 1.838, 5.755], [2.985, 10.118, 13.813], [9.135, 4.276, 7.104], [0.604, 6.722, 5.975], [6.324, 7.329, 6.545], [3.176, 3.6, 8.739], [5.32, 2.338, 14.762], [1.414, 0.27, 10.193], [7.617, 2.463, 10.077], [7.843, 4.937, 9.122], [9.776, 2.42, 5.609], [7.385, 7.801, 10.293], [1.781, 8.266, 9.62], [1.421, 3.504, 6.774], [3.222, 7.095, 7.81], [9.844, 3.72, 10.574], [3.409, 7.758, 6.332], [8.639, 8.682, 7.94], [9.976, 0.221, 17.909], [4.869, 7.239, 5.823], [3.46, 9.636, 11.335], [10.0, 7.893, 5.71], [8.78, 8.806, 6.291], [4.546, 4.181, 13.059], [7.026, 10.352, 9.147], [7.717, 4.977, 11.491], [5.07, 2.889, 16.3], [4.258, 1.523, 12.511], [3.333, 6.594, 12.978], [5.224, 0.85, 7.163], [3.758, 9.966, 8.849], [1.973, 3.504, 11.032], [4.075, 5.16, 10.752], [0.204, 5.249, 5.354], [0.657, 6.54, 7.592], [2.607, 9.677, 9.97], [5.748, 2.313, 6.642], [9.277, 0.495, 10.362], [10.456, 2.561, 15.721], [6.302, 2.45, 20.805], [7.847, 2.468, 24.64], [8.12, 4.56, 14.845], [8.464, 6.339, 15.615], [5.132, 4.245, 20.529], [4.542, 5.98, 17.384], [3.841, 2.064, 17.016], [7.993, 8.252, 15.236], [2.597, 5.973, 24.634], [10.147, 7.657, 20.299], [10.288, 2.471, 24.583], [3.505, 10.29, 19.469], [7.849, 5.967, 24.635], [2.59, 9.472, 24.638], [10.242, 7.724, 22.626], [8.993, 7.72, 24.213], [4.5, 4.383, 16.134], [6.406, 9.468, 23.113], [1.001, 2.629, 20.981], [8.994, 0.717, 24.215], [1.048, 5.872, 20.959], [7.52, 4.215, 22.824], [5.757, 9.566, 20.994], [8.284, 7.859, 19.45], [3.74, 0.719, 24.213], [4.992, 0.718, 22.628], [7.522, 0.716, 22.827], [3.689, 0.159, 17.511], [4.993, 7.717, 22.626], [3.74, 7.721, 24.21], [3.743, 4.22, 24.215], [0.202, 0.749, 20.464], [7.567, 6.403, 17.309], [0.499, 4.111, 18.874], [1.157, 5.973, 23.107], [7.426, 6.023, 19.343], [6.321, 5.897, 21.024], [6.407, 5.967, 23.112], [7.521, 7.719, 22.825], [4.992, 4.218, 22.63], [10.244, 0.719, 22.627], [0.927, 9.393, 21.007], [10.289, 5.972, 24.58], [2.196, 4.326, 20.038], [10.384, 6.253, 16.13], [3.692, 2.822, 20.264], [2.27, 7.723, 22.819], [2.272, 0.722, 22.822], [2.933, 4.951, 18.274], [6.406, 2.465, 23.113], [7.457, 2.169, 18.92], [1.154, 9.472, 23.108], [8.13, 4.063, 19.115], [4.931, 0.804, 20.502], [10.285, 9.472, 24.583], [1.157, 2.471, 23.11], [2.595, 2.472, 24.639], [2.331, 9.654, 16.512], [5.299, 7.492, 18.602], [0.741, 7.656, 18.663], [9.074, 5.868, 20.574], [5.031, 9.468, 24.581], [8.994, 4.216, 24.211], [5.037, 2.468, 24.587], [5.039, 5.972, 24.586], [7.842, 9.468, 24.646], [2.271, 4.221, 22.824], [3.655, 5.569, 20.715], [9.78, 3.985, 20.422], [10.243, 4.217, 22.625], [0.999, 7.937, 16.692], [6.526, 2.716, 17.028], [0.874, 7.088, 12.609], [0.432, 4.674, 12.818], [5.293, 7.061, 15.745], [9.045, 1.994, 20.256], [3.855, 7.938, 20.485], [0.87, 0.49, 14.586], [5.381, 9.598, 13.166], [7.774, 9.455, 13.259], [0.781, 1.028, 18.452], [9.501, 10.009, 19.31], [1.614, 4.163, 16.379], [1.087, 8.182, 14.579], [8.746, 0.838, 14.291], [5.682, 4.831, 18.703], [8.344, 2.563, 15.421], [10.197, 9.678, 16.696], [7.054, 8.97, 17.603], [5.994, 0.724, 18.788], [5.04, 9.75, 16.457], [3.899, 8.266, 14.94]]}, "structure_after_r2SCAN": {"cell_angstrom": [10.5, 10.5, 30.0], "elements": "Si Si O O O O Si Si O Si Si Si O O Si O O O O O Si Si Si O Si Si O O Si Si O Si O O O O O Si Si O O O O O O O O O O O Si O Si O O O Si O O O Si O O O O O O O O Si Si O O O O O Hf Hf Hf O O O Hf O O O O O Hf O Hf O Hf O O O O Hf O O Hf O Hf Hf Hf O O Hf Hf O Hf O O O O O Hf O O O O O Hf Hf Hf O Hf O Hf O O O O O O Hf O O O O O Hf O Hf O Ac O O O Ac Ac O Ac O O Ac O O O Ce O Ac O O Ce", "tags": "111011101000100000101010100111110001000011100110010010100101111001100101112111111212122221212121122212221112112222121112212121122211112222221121111111111111111111111", "positions_angstrom": [[4.114, 2.714, 13.278], [8.133, 1.086, 9.345], [1.76, 5.714, 9.688], [2.651, 1.291, 7.35], [2.649, 2.733, 13.949], [0.103, 9.731, 12.166], [4.146, 10.489, 12.445], [8.625, 1.405, 6.241], [8.605, 1.252, 17.099], [2.862, 2.906, 7.281], [1.826, 6.92, 8.634], [10.411, 3.842, 6.191], [5.821, 6.567, 12.049], [6.499, 3.457, 7.514], [7.624, 4.631, 7.558], [4.256, 3.054, 6.359], [7.015, 5.874, 6.734], [8.949, 10.359, 5.818], [8.46, 7.133, 12.612], [7.37, 8.236, 5.692], [0.181, 0.433, 11.106], [3.783, 0.12, 7.388], [2.807, 4.498, 10.016], [3.461, 9.398, 6.357], [7.365, 6.584, 11.542], [7.291, 8.768, 8.899], [8.755, 1.414, 7.884], [2.804, 6.94, 16.311], [0.532, 3.465, 11.705], [8.271, 3.969, 10.345], [0.398, 1.826, 11.966], [4.454, 5.647, 12.139], [2.096, 7.242, 5.488], [6.136, 8.044, 8.009], [7.091, 1.838, 5.755], [3.311, 10.367, 13.812], [9.135, 4.276, 7.104], [0.604, 6.722, 5.975], [6.324, 7.329, 6.545], [3.176, 3.6, 8.739], [5.284, 2.246, 14.361], [1.365, 0.293, 9.988], [7.618, 2.464, 10.069], [7.843, 4.937, 9.122], [9.776, 2.42, 5.609], [7.461, 7.818, 10.29], [1.73, 8.281, 9.545], [1.421, 3.504, 6.774], [3.222, 7.095, 7.81], [9.861, 3.735, 10.554], [3.409, 7.758, 6.332], [8.639, 8.682, 7.94], [9.92, 0.309, 17.474], [4.869, 7.239, 5.823], [3.266, 9.615, 11.338], [10.0, 7.893, 5.71], [8.78, 8.806, 6.291], [4.644, 4.17, 12.765], [7.026, 10.352, 9.147], [7.7, 4.966, 11.475], [5.042, 2.836, 15.883], [4.241, 1.58, 12.066], [3.292, 6.525, 12.844], [5.224, 0.85, 7.163], [3.758, 9.966, 8.849], [2.009, 3.557, 11.027], [4.102, 5.263, 10.57], [0.204, 5.249, 5.354], [0.657, 6.54, 7.592], [2.551, 9.677, 9.914], [5.748, 2.313, 6.642], [9.243, 0.459, 10.336], [10.499, 2.56, 15.447], [6.222, 2.393, 20.437], [7.745, 2.377, 24.25], [8.07, 4.643, 14.553], [8.375, 6.523, 15.12], [5.038, 4.17, 20.133], [4.517, 5.861, 17.005], [3.811, 2.021, 16.582], [7.85, 8.455, 14.975], [2.495, 5.881, 24.243], [10.095, 7.48, 19.972], [10.186, 2.38, 24.192], [3.451, 10.217, 19.163], [7.747, 5.875, 24.245], [2.488, 9.38, 24.247], [10.14, 7.632, 22.236], [8.891, 7.629, 23.822], [4.496, 4.335, 15.686], [6.304, 9.376, 22.722], [0.9, 2.532, 20.582], [8.892, 0.626, 23.824], [0.918, 5.741, 20.549], [7.417, 4.123, 22.433], [5.74, 9.509, 20.594], [8.242, 7.814, 19.221], [3.638, 0.628, 23.822], [4.89, 0.627, 22.238], [7.42, 0.624, 22.436], [3.789, 0.166, 17.237], [4.891, 7.626, 22.236], [3.638, 7.63, 23.819], [3.641, 4.129, 23.824], [0.031, 0.673, 20.064], [7.82, 6.461, 16.954], [0.386, 4.081, 18.46], [1.055, 5.882, 22.716], [7.339, 5.996, 18.936], [6.19, 5.82, 20.63], [6.305, 5.876, 22.721], [7.418, 7.628, 22.434], [4.89, 4.127, 22.239], [10.142, 0.628, 22.237], [0.732, 9.3, 20.606], [10.187, 5.881, 24.19], [2.106, 4.179, 19.542], [10.385, 6.574, 15.287], [3.62, 2.702, 19.856], [2.168, 7.632, 22.428], [2.17, 0.631, 22.431], [2.886, 4.754, 17.785], [6.304, 2.374, 22.722], [7.36, 2.189, 18.523], [1.052, 9.381, 22.717], [8.075, 4.035, 18.678], [4.861, 0.752, 20.144], [10.182, 9.381, 24.192], [1.055, 2.38, 22.719], [2.493, 2.38, 24.248], [2.343, 9.668, 16.383], [5.449, 7.27, 18.251], [0.581, 7.558, 18.235], [8.922, 5.767, 20.248], [4.929, 9.376, 24.19], [8.892, 4.125, 23.82], [4.935, 2.376, 24.196], [4.937, 5.88, 24.196], [7.74, 9.377, 24.255], [2.169, 4.13, 22.433], [3.525, 5.45, 20.225], [9.696, 3.935, 20.019], [10.141, 4.126, 22.234], [1.031, 8.029, 16.374], [6.498, 2.679, 16.587], [0.796, 7.032, 12.643], [0.417, 4.533, 12.875], [5.292, 6.915, 15.381], [8.91, 1.961, 19.885], [3.9, 7.837, 20.072], [1.029, 0.559, 14.366], [5.503, 9.686, 12.678], [7.84, 9.605, 12.937], [0.718, 1.026, 18.121], [9.312, 10.064, 18.799], [1.612, 4.25, 15.791], [1.562, 8.367, 14.304], [8.782, 1.022, 13.887], [5.651, 4.661, 18.294], [8.385, 2.665, 15.078], [10.2, 9.753, 16.273], [7.158, 9.003, 17.37], [5.845, 0.74, 18.363], [5.038, 9.601, 16.198], [3.931, 8.274, 14.702]]}, "run_times": ["melt and quench of 2 cells with the learned potential PET-MAD, 64 runs (165 atoms): 2,107 to 7,137 s each on 4 vCPUs (AMD EPYC, Intel Xeon).", "r²SCAN relaxation, 128 runs (165 atoms): 450 to 18,720 s each on 16 vCPUs (AMD EPYC, Intel Xeon).", "HSE06 single point, 4 runs (165 atoms): 809 to 3,202 s each on 16 vCPUs (AMD EPYC, Intel Xeon)."]}